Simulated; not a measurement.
{"series": "He crossing amorphous Ta–N", "what_changes": "the share of N", "about": "These values are gathered from the members' own records, and the series may have further members that aren't given here. A pair of members is compared in the methods that have both. The methods disagree on it if two put it in opposite orders, each by more than any stated margin, and it's otherwise too close to tell if one is within that margin. Signs are counted likewise. A percentage is null where the mean size is within the margin. Agreement between methods doesn't show that they're right.", "quantities": [{"quantity": "the solution energy at a cell's lowest site, from the element's gas (or diamond, or α-boron), in eV", "methods_and_checks": ["Plane-wave PAW DFT in VASP 6.6.1, as means over periodic cells of 100 to 120 atoms that learned potentials quenched. The learned potential PET-MAD-S 1.6 mapped the guest's sites and hops. r²SCAN chose among them, and relaxed the lowest site and the highest saddle. PBEsol and RPBE are single points on those structures, scaled to their own volumes of the host, and may themselves prefer others. No value includes vibrations, and the search can miss a lower site or chain. Between the cells of one glass, the activation energy of diffusion has a standard deviation of about 15%. The solution energy's is 0.06 eV for H in alloys and 0.2 eV in nitrides and carbides (of a typical 0.4 eV), 0.2 to 0.3 eV for N, O and F (about 10%), 0.3 to 0.4 eV for B, C and Cl (35 to 50%), and 0.2, 0.45 and 0.7 eV for He, S and Ar (about 20%). Br's is 0.7 eV, as large as its typical value. A smaller difference between two hosts may be chance. This sort of case hasn't been checked against measurements. For H in metallic glasses, the same calculation mostly gave barriers that were too high, by 30 to 80%, and too low a D."], "members": [{"member": "amorphous Ta₂N", "note": "Its record lists doubts.", "r²SCAN": 1.23, "PBEsol": 1.32, "RPBE": 1.36}, {"member": "amorphous TaN", "note": "Its record lists doubts.", "r²SCAN": 0.7, "PBEsol": 0.69, "RPBE": 0.89}, {"member": "amorphous Ta₄N₅", "note": "Its record lists doubts.", "r²SCAN": 0.72, "PBEsol": 0.68, "RPBE": 0.88}], "agreement": {"margin": 0.05, "all methods": {"on_each_member's_sign": {"agree": 3, "disagree": 0}, "on_each_pair's_order": {"agree": 2, "disagree": 0, "too_close_to_tell": 1}}, "PBEsol against r²SCAN": {"on_each_member's_sign": {"agree": 3, "disagree": 0}, "on_each_pair's_order": {"agree": 2, "disagree": 0, "too_close_to_tell": 1}, "mean_difference": 0.0133, "mean_absolute_difference_as_percent_of_the_mean_size": 5.3, "mean_absolute_difference_in_changes_between_members_as_percent_of_their_mean_size": 24.5}, "RPBE against r²SCAN": {"on_each_member's_sign": {"agree": 3, "disagree": 0}, "on_each_pair's_order": {"agree": 2, "disagree": 0, "too_close_to_tell": 1}, "mean_difference": 0.16, "mean_absolute_difference_as_percent_of_the_mean_size": 18.1, "mean_absolute_difference_in_changes_between_members_as_percent_of_their_mean_size": 11.3}}}, {"quantity": "the activation energy of permeation: the highest saddle on the lowest endless chain, from the element's gas (or diamond, or α-boron), in eV", "methods_and_checks": ["Plane-wave PAW DFT in VASP 6.6.1, as means over periodic cells of 100 to 120 atoms that learned potentials quenched. The learned potential PET-MAD-S 1.6 mapped the guest's sites and hops. r²SCAN chose among them, and relaxed the lowest site and the highest saddle. PBEsol and RPBE are single points on those structures, scaled to their own volumes of the host, and may themselves prefer others. No value includes vibrations, and the search can miss a lower site or chain. Between the cells of one glass, the activation energy of diffusion has a standard deviation of about 15%. The solution energy's is 0.06 eV for H in alloys and 0.2 eV in nitrides and carbides (of a typical 0.4 eV), 0.2 to 0.3 eV for N, O and F (about 10%), 0.3 to 0.4 eV for B, C and Cl (35 to 50%), and 0.2, 0.45 and 0.7 eV for He, S and Ar (about 20%). Br's is 0.7 eV, as large as its typical value. A smaller difference between two hosts may be chance. This sort of case hasn't been checked against measurements. For H in metallic glasses, the same calculation mostly gave barriers that were too high, by 30 to 80%, and too low a D."], "members": [{"member": "amorphous Ta₂N", "note": "Its record lists doubts.", "r²SCAN": 4.01, "PBEsol": 3.91, "RPBE": 4.14}, {"member": "amorphous TaN", "note": "Its record lists doubts.", "r²SCAN": 3.87, "PBEsol": 3.69, "RPBE": 3.99}, {"member": "amorphous Ta₄N₅", "note": "Its record lists doubts.", "r²SCAN": 3.61, "PBEsol": 3.38, "RPBE": 3.61}], "agreement": {"margin": 0.05, "all methods": {"on_each_member's_sign": {"agree": 3, "disagree": 0}, "on_each_pair's_order": {"agree": 3, "disagree": 0}}, "PBEsol against r²SCAN": {"on_each_member's_sign": {"agree": 3, "disagree": 0}, "on_each_pair's_order": {"agree": 3, "disagree": 0}, "mean_difference": -0.17, "mean_absolute_difference_as_percent_of_the_mean_size": 4.4, "mean_absolute_difference_in_changes_between_members_as_percent_of_their_mean_size": 32.5}, "RPBE against r²SCAN": {"on_each_member's_sign": {"agree": 3, "disagree": 0}, "on_each_pair's_order": {"agree": 3, "disagree": 0}, "mean_difference": 0.0833, "mean_absolute_difference_as_percent_of_the_mean_size": 2.2, "mean_absolute_difference_in_changes_between_members_as_percent_of_their_mean_size": 32.5}}}, {"quantity": "the activation energy of diffusion: the highest saddle on the lowest endless chain, over the lowest site, in eV", "methods_and_checks": ["Plane-wave PAW DFT in VASP 6.6.1, as means over periodic cells of 100 to 120 atoms that learned potentials quenched. The learned potential PET-MAD-S 1.6 mapped the guest's sites and hops. r²SCAN chose among them, and relaxed the lowest site and the highest saddle. PBEsol and RPBE are single points on those structures, scaled to their own volumes of the host, and may themselves prefer others. No value includes vibrations, and the search can miss a lower site or chain. Between the cells of one glass, the activation energy of diffusion has a standard deviation of about 15%. The solution energy's is 0.06 eV for H in alloys and 0.2 eV in nitrides and carbides (of a typical 0.4 eV), 0.2 to 0.3 eV for N, O and F (about 10%), 0.3 to 0.4 eV for B, C and Cl (35 to 50%), and 0.2, 0.45 and 0.7 eV for He, S and Ar (about 20%). Br's is 0.7 eV, as large as its typical value. A smaller difference between two hosts may be chance. This sort of case hasn't been checked against measurements. For H in metallic glasses, the same calculation mostly gave barriers that were too high, by 30 to 80%, and too low a D."], "members": [{"member": "amorphous Ta₂N", "note": "Its record lists doubts.", "r²SCAN": 2.78, "PBEsol": 2.59, "RPBE": 2.78}, {"member": "amorphous TaN", "note": "Its record lists doubts.", "r²SCAN": 3.17, "PBEsol": 3.01, "RPBE": 3.1}, {"member": "amorphous Ta₄N₅", "note": "Its record lists doubts.", "r²SCAN": 2.88, "PBEsol": 2.7, "RPBE": 2.74}], "agreement": {"margin": 0.05, "all methods": {"on_each_member's_sign": {"agree": 3, "disagree": 0}, "on_each_pair's_order": {"agree": 2, "disagree": 0, "too_close_to_tell": 1}}, "PBEsol against r²SCAN": {"on_each_member's_sign": {"agree": 3, "disagree": 0}, "on_each_pair's_order": {"agree": 3, "disagree": 0}, "mean_difference": -0.177, "mean_absolute_difference_as_percent_of_the_mean_size": 6.0, "mean_absolute_difference_in_changes_between_members_as_percent_of_their_mean_size": 7.7}, "RPBE against r²SCAN": {"on_each_member's_sign": {"agree": 3, "disagree": 0}, "on_each_pair's_order": {"agree": 2, "disagree": 0, "too_close_to_tell": 1}, "mean_difference": -0.07, "mean_absolute_difference_as_percent_of_the_mean_size": 2.4, "mean_absolute_difference_in_changes_between_members_as_percent_of_their_mean_size": 35.9}}}]}